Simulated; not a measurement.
{"formula": "BaSiO3", "space_group": "P2_12_12_1", "property": "band gap's change with temperature", "method": {"name": "the non-adiabatic theory of Allen, Heine and Cardona, with r²SCAN's electrons and harmonic phonons from displaced atoms in a supercell", "program": "VASP 6.6.1, with our DFT code for the Born charges and the electronic permittivity; UPET 0.3.1 for the learned potentials; phonopy 4.13.0 to test the phonons; and our own scripts for the force constants, the longest polar waves and Fröhlich's estimate", "known_error": "In our tests on tetrahedral group IV, III–V and II–VI semiconductors, 12 slopes near 300 K were typically 12% off measurement, mostly too gentle, and 15 zero-point shifts 40% off (most against the values in Miglio et al., arXiv:2011.12765), mostly too large in size, but other crystals may err far more: in LiH the method missed nearly all of the gap's measured fall from 0 to 300 K."}, "notes": ["Each shift, and each change of the cell, is from the static crystal, whose atoms are at rest. A band edge's shift is positive upward in energy. The edges' wave vectors are the ground state's, and a real or warm crystal may order its valleys otherwise. Excitons, spin–orbit coupling and the phonons' anharmonicity are left out.", "The phonons were calculated in one supercell, of 80 atoms and with one wave vector for its electrons, and interpolated to a mesh of 20×14×6, with a correction for longer polar waves.", "A broadening of the levels by 20 meV leaves the polar phonons' part of the slope unsure by about 20%, and usually too steep.", "The interpolation has the atoms' dipoles but not their quadrupoles, which overstates the piezoelectric coupling to sound, and can steepen the gap's fall by a few hundredths of a meV/K.", "Fröhlich's binding, αħω, is what the field of the polar phonons alone would give a carrier at its band edge, and is only for comparison. Its mass is the square of the mean of √m over directions and over the edge's bands, a polar phonon's energy from the edge.", "A band edge's k is in the reciprocal vectors of the cell that is given.", "The remaining notes are on the crystal's structure and ground state.", "A real form can lie above another if it is made at high pressure or temperature. DFT can also misrank two forms, as r²SCAN puts rutile above anatase, and hcp Co above bcc.", "The gap in r²SCAN is typically 20 to 30% too narrow, by our tests."], "caution": "Some of these results are doubtful; see the notes after them.", "structure": {"cell": {"a": 4.589, "b": 5.618, "c": 12.475}, "sites": [["Ba", "4a", 0.229, 0.1867, 0.1426], ["Si", "4a", 0.1759, 0.8004, 0.9266], ["O", "4a", 0.1771, 0.2794, 0.5434], ["O", "4a", 0.2408, 0.0762, 0.904], ["O", "4a", 0.2436, 0.6141, 0.8329]], "relaxed_in": "r²SCAN", "starting_structure": "a calculated one from the Materials Project"}, "values": {"slope_at_300_K_meV_per_K": null, "zero_point_shift_meV": null, "shift_at_300_K_meV": null, "change_from_0_to_300_K_meV": null, "band_gap_at_300_K_in_r²SCAN_eV": null, "by_vibrations_at_a_fixed_lattice": {"slope_at_300_K_meV_per_K": -1.48, "zero_point_shift_meV": -623, "shift_at_300_K_meV": -921}, "valence_edge_at_a_fixed_lattice": {"at": "a point near k = (0.4, 0, 0.11)", "slope_at_300_K_meV_per_K": 0.91, "zero_point_shift_meV": 416, "shift_at_300_K_meV": 602}, "conduction_edge_at_a_fixed_lattice": {"at": "Γ", "slope_at_300_K_meV_per_K": -0.57, "zero_point_shift_meV": -207, "shift_at_300_K_meV": -319}, "frohlich_coupling": {"hole": 18, "electron": 3.6}, "frohlich_binding_meV": {"hole": 677, "electron": 141}, "frohlich_mass_m_e": {"hole": 10, "electron": 0.44}, "mean_electronic_permittivity": 2.8, "mean_static_permittivity": 12.3, "mean_polar_phonon_meV": 39, "mean_phonon_meV": 52, "rms_displacement_along_one_axis_pm": {"O": {"0 K": 6.4, "300 K": 12.2}, "Si": {"0 K": 4.4, "300 K": 8.3}, "Ba": {"0 K": 4.0, "300 K": 10.3}}}, "measured": ["Measured: static permittivity 11.1 (polycrystal, 92.4% dense, Hakki-Coleman resonator)."], "ground_state": {"method": "r²SCAN", "program": "our DFT code", "energy_above_hull_meV_per_atom": 15, "band_gap_eV": 5.36, "magnetic_order": "none"}, "notes_on_the_results": {"notes": ["The thermal expansion is left out, since in the learned potential PET-OMAD, which relaxes the structure in place of DFT, some modes change so steeply with strain that the approximation fails by 300 K, as it does near a soft mode or in a very anharmonic crystal.", "Taken at face value it gives a mean linear coefficient of 19.1 × 10⁻⁶/K.", "Without the expansion there are no totals, and the values at a fixed lattice aren't those of a real crystal.", "Halving that mesh moves the shifts at 0 and 300 K by 35 and 14 meV, and the slope by 0.10 meV/K.", "A hole couples so strongly that it may well trap itself, which this theory leaves out.", "In VASP's runs for the vibrations, the gap between the wave vectors of the ground state's edges is 5.36 eV before any shift.", "The remaining notes are on the crystal's structure and ground state.", "The crystal lies 15 meV per atom above another structure of this formula, one from the Materials Project in space group C2/c."]}, "run_times": {"this_property": ["Our DFT code, r²SCAN single point (20 atoms, 32 k-points): 8 s on 4 vCPUs (AMD EPYC 9R45).", "Our DFT code, r²SCAN DFPT permittivity and Born charges with their ground state (20 atoms, 32 k-points, further k-points of its own for the field's response): 21 s on 16 vCPUs (Intel Xeon).", "The learned potential PET-OMAD, relaxation, and quasi-harmonic phonons in supercells (20-atom unit cell): 5.7 min on 4 vCPUs (AMD EPYC).", "Our DFT code, r²SCAN single point with band energies (20 atoms, 32 k-points, bands at 1 k-point): 12 s on 4 vCPUs (AMD EPYC)."]}}